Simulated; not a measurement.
{"formula": "Ge2Sb2Te5", "space_group": "P-3m1", "property": "point defect", "of": {"defect": "Sb vacancy"}, "method": {"name": "HSE06 supercell at one k-point, with the atoms held where r²SCAN+rVV10 left them after a search in PBEsol, and corrected for its size", "program": "VASP 6.6.1, with our DFT code for the band gap and the permittivities, and pydefect 0.10.1 for the correction", "known_error": "This sort of defect wasn't checked systematically, but donors' levels deeper than 0.1 eV were 0.3 eV from measured ones on average, and anion vacancies' 0.5 eV."}, "notes": ["At a charge of −1 or above, the vacancy's holes can bond the anions around it in many ways. So further starting structures brought those anions together, or moved one towards the empty site. The most promising new structures, if any, were also relaxed in r²SCAN+rVV10, and count where it finds them clearly lower. A still lower one isn't ruled out.", "A shallow level's depth isn't the hybrid's own, since the model takes its mass and permittivity from the study in r²SCAN.", "The remaining notes are on the crystal's structure and ground state.", "A crystal with this formula and space group has been made, but this one began from another, predicted structure, and needn't have the same arrangement of atoms.", "Without spin–orbit coupling, a narrow gap in r²SCAN+rVV10 of a compound of Sb, Te, Hg or Tl can be too wide as well as too narrow.", "With spin–orbit coupling a gap in r²SCAN+rVV10 is usually too narrow, so it needn't be nearer the real one than the gap without."], "caution": "Some of these results are doubtful; see the notes after them.", "structure": {"cell": {"a": 4.246, "c": 17.214}, "sites": [["Ge", "2d", "1/3", "2/3", 0.0993], ["Sb", "2c", 0, 0, 0.3134], ["Te", "1a", 0, 0, 0], ["Te", "2d", "1/3", "2/3", 0.4126], ["Te", "2d", "1/3", "2/3", 0.8038]], "relaxed_in": "r²SCAN+rVV10", "starting_structure": "a calculated one from the Materials Project"}, "values": {"host_band_gap_eV": 0.53, "stable_charges": [0, -1, -2, -3], "transition_levels": [{"charges": "0/-1", "above_valence_band_eV": 0.0, "below_conduction_band_eV": 0.53, "kind": "shallow acceptor"}, {"charges": "-1/-2", "above_valence_band_eV": 0.0, "below_conduction_band_eV": 0.53, "kind": "shallow acceptor"}, {"charges": "-2/-3", "above_valence_band_eV": 0.0, "below_conduction_band_eV": 0.53, "kind": "shallow acceptor"}]}, "ground_state": {"method": "r²SCAN+rVV10", "program": "our DFT code", "energy_above_hull_meV_per_atom": 17, "magnetic_order": "none"}, "notes_on_the_results": {"notes": ["Charges from +3 to −3 were calculated, in a supercell of 63 atoms whose images lie 11.2 Å apart. There, at one mean-value k-point, away from Γ, VASP relaxed 26 defect structures with PBEsol, and then, with r²SCAN+rVV10, the best at each charge that the defect held. A relaxation stops, often at its first step in the second functional, once it is predicted to gain under 4 meV more in the first or 8 meV in the second, and that gain is counted. One that runs out of steps may have up to 50 meV left. The size correction (after Kumagai and Oba) uses a static permittivity taken as 56 to over 200 by axis. In our DFT code's perturbation theory with r²SCAN a polar vibration is imaginary, at 57i cm⁻¹, perhaps only for want of k-points, and that vibration is taken as real and very soft. That functional gives this crystal a direct gap of only 0.31 eV, so the permittivity is a rough one, from a coarse k-mesh that avoids the points of high symmetry.", "VASP then ran HSE06 on two of the defect's structures and on the perfect cell, with the atoms held. Those are the states that were stable in r²SCAN or might become so, and the hybrid hasn't tested any other charge. The valence-band top is the perfect cell's highest level, moved by r²SCAN's step from its k-point to the true top, and the gap of 0.5 eV is HSE06's by our DFT code. Spin–orbit coupling is left out, and may narrow that gap by up to a few tenths of an eV.", "As the Fermi level rises through the gap, the defect's charge goes from 0 to −1, then −2, then −3. (0/−1) is shallow: no deeper state of its hole was found, and a hydrogen-like model with a calculated band mass of 0.11 free-electron masses binds it by under 0.01 eV. (−1/−2) is shallow: no deeper state of its hole was found, and a hydrogen-like model with a calculated band mass of 0.11 free-electron masses binds it by under 0.01 eV. (−2/−3) is shallow: no deeper state of its hole was found, and a hydrogen-like model with a calculated band mass of 0.11 free-electron masses binds it by under 0.01 eV. No positive state was found to be stable in the gap.", "Counting from the valence-band top, the study from r²SCAN+rVV10's energies, in the same gap, has (0/−1) shallow, under 0.01 eV from the valence-band top by a hydrogen-like model; (−1/−2) shallow, under 0.01 eV from the valence-band top by a hydrogen-like model; (−2/−3) shallow, under 0.01 eV from the valence-band top by a hydrogen-like model.", "At a charge of −3, its 6 nearest Te (at first 2.99 to 3.17 Å away) move about 0.05 Å inwards.", "In HSE06 some of the charge is in a band at a charge of −2, so that state is left out.", "These further numbers aren't settled. A state at a charge of −2 isn't counted, since some of the charge is in a band. If it is counted, then by HSE06's own states, at −2 and −3, (−2/−3) lies 0.38 eV inside the valence band. The energy of so spread a hole depends on the cell. At its one k-point, the perfect crystal's highest filled level lies 0.33 eV below the valence-band top, and the hole gains up to 0.07 eV by exchange with itself."]}, "run_times": {"this_property": ["Our DFT code, r²SCAN single point, 2 runs (9 atoms): 8 s (36 k-points) and 10 s (225 k-points) on 4 vCPUs (AMD EPYC).", "Our DFT code, r²SCAN single point with band energies (9 atoms, 144 k-points, bands at 95 k-points): 9 s on 16 vCPUs (AMD EPYC).", "Our DFT code, r²SCAN single point with band energies, 5 runs (9 atoms): from 9 s (144 k-points, bands at 15 k-points) to 13 s (144 k-points, bands at 60 k-points) on 4 vCPUs (AMD EPYC), summing to 49 s.", "Our DFT code, HSE06 single point with band energies (9 atoms, 98 k-points, bands at 6 k-points): 2.6 min on 16 vCPUs (AMD EPYC).", "Our DFT code, r²SCAN DFPT permittivity and Born charges with their ground state (9 atoms, 36 k-points): 7.2 min on 4 vCPUs (AMD EPYC).", "Our DFT code, r²SCAN DFPT Γ-point phonons with their ground state (9 atoms, 36 k-points): 3.6 min on 16 vCPUs (AMD EPYC).", "pydefect, finite-size charge corrections, 31 runs: 2 to 4 s each on 4 vCPUs, summing to 72 s.", "Its runs, timed or not, include those on the perfect crystal, and the semilocal search for the defect's structures."]}}